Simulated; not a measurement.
{"formula": "NpB12H12", "space_group": "P1", "property": "orbital make-up of the electronic states", "method": {"name": "r²SCAN, with Löwdin's projections of the states", "program": "our DFT code", "known_error": "In our tests on 61 crystals, our DFT code and VASP agreed within 0.05 eV on a centre and 1 point on a share nine times in ten, but another choice of orbitals often changes a share by 10 to 60% of itself, and typically moves a centre by 0.1 eV, or by 0.3 for an early metal's d and 0.7 for a metal's p."}, "notes": ["Our DFT code projects the states on free atoms' orbitals, made orthogonal by Löwdin's method, and our own script averages over energy, so counts and shares are approximate.", "A shell's centre is the mean energy of the middle 80% of its filled states, over all its element's atoms, and its marks are the means around their 10% and 90% points. Its count includes its share of the bonds, so a formally empty shell has one too.", "Energies are from the valence-band top, and states are counted down to −12 eV, or −17 for Np 6d and B 2p. A shell may have gaps between its marks, so its centre is a mean and needn't be a level. Weight in a distant band can pull a mark far out, and the centre too.", "In reality the 5f states of Np are much changed by spin–orbit coupling and by correlation, which are left out, so their figures are only a rough guide.", "The shares of the highest filled and the lowest empty state are means over any states that are degenerate with them. Those within 0.3 eV can differ, since a flatter band nearby can outweigh that state.", "The rest of the states lies in shells that aren't named, such as most elements' outer s, or in no orbital, as between the atoms. Most metals' empty p shells aren't projected on, so their neighbours' counts and shares take in part of that weight.", "The d shell of Np is wide enough to take in part of the neighbours' states, so its weight in the filled states can be too high.", "The remaining notes are on the crystal's structure and ground state.", "A partly filled 5f shell has several states in r²SCAN, and a calculation can end in one that is up to 0.1 eV per atom above the lowest, with another gap and another ranking of the magnetic orders. An order of the 5f electrons can distort a crystal far more here than it really does: in our tests it strained a cubic one by 3.5%.", "The ground state's moments on neptunium are the spins alone, without the orbital moments that spin–orbit coupling brings. The real moments on neptunium, and their order, may be quite different, or they may vanish.", "r²SCAN puts the filled 5f levels of neptunium too high and the empty ones too low, so the real gap may be much wider than r²SCAN's.", "r²SCAN can choose the wrong magnetic order, or give one to a crystal that really has none."], "caution": "The crystal's structure or ground state is in some doubt; see the notes after the results.", "structure": {"cell": {"a": 6.836, "b": 12.146, "c": 13.164, "alpha": 62.69, "beta": 75.09, "gamma": 88.75}, "sites": [["Np", "1a", 0, 0, 0], ["Np", "1a", 0.2445, 0.5657, 0.5], ["Np", "1a", 0.4994, 0.5003, 0.9993], ["Np", "1a", 0.7457, 0.0843, 0.5007], ["B", "1a", 0.0062, 0.1718, 0.2546], ["B", "1a", 0.014, 0.1796, 0.7499], ["B", "1a", 0.0182, 0.293, 0.6032], ["B", "1a", 0.0323, 0.2291, 0.0163], ["B", "1a", 0.0762, 0.0375, 0.7485], ["B", "1a", 0.0798, 0.2193, 0.5123], ["B", "1a", 0.0827, 0.3344, 0.163], ["B", "1a", 0.097, 0.3696, 0.0161], ["B", "1a", 0.1145, 0.0622, 0.6003], ["B", "1a", 0.1764, 0.2269, 0.1104], ["B", "1a", 0.1795, 0.7795, 0.1558], ["B", "1a", 0.2288, 0.293, 0.6583], ["B", "1a", 0.2594, 0.6386, 0.2485], ["B", "1a", 0.2644, 0.1367, 0.7476], ["B", "1a", 0.2705, 0.3164, 0.5116], ["B", "1a", 0.2733, 0.6737, 0.1], ["B", "1a", 0.3257, 0.7786, 0.2498], ["B", "1a", 0.3267, 0.0631, 0.6556], ["B", "1a", 0.3285, 0.1741, 0.5097], ["B", "1a", 0.3445, 0.8361, 0.0106], ["B", "1a", 0.3758, 0.9015, 0.1016], ["B", "1a", 0.4182, 0.6234, 0.6617], ["B", "1a", 0.4225, 0.2202, 0.5993], ["B", "1a", 0.4751, 0.6083, 0.1609], ["B", "1a", 0.4902, 0.785, 0.6081], ["B", "1a", 0.4923, 0.6741, 0.7538], ["B", "1a", 0.5087, 0.6721, 0.2523], ["B", "1a", 0.5297, 0.731, 0.0141], ["B", "1a", 0.5739, 0.7146, 0.5154], ["B", "1a", 0.5763, 0.5354, 0.7508], ["B", "1a", 0.5816, 0.8349, 0.162], ["B", "1a", 0.593, 0.8715, 0.0148], ["B", "1a", 0.6247, 0.5607, 0.602], ["B", "1a", 0.6765, 0.7293, 0.107], ["B", "1a", 0.6816, 0.281, 0.1541], ["B", "1a", 0.6952, 0.7955, 0.6641], ["B", "1a", 0.7469, 0.82, 0.5174], ["B", "1a", 0.748, 0.6425, 0.7517], ["B", "1a", 0.7572, 0.1395, 0.2492], ["B", "1a", 0.7747, 0.1739, 0.1], ["B", "1a", 0.8258, 0.2802, 0.2487], ["B", "1a", 0.8292, 0.6814, 0.5133], ["B", "1a", 0.8297, 0.572, 0.6586], ["B", "1a", 0.8492, 0.3361, 0.0097], ["B", "1a", 0.8794, 0.4021, 0.1004], ["B", "1a", 0.9065, 0.7324, 0.6052], ["B", "1a", 0.9237, 0.1337, 0.6596], ["B", "1a", 0.9731, 0.1071, 0.1636], ["H", "1a", 0.0027, 0.0004, 0.1892], ["H", "1a", 0.0029, 0.7959, 0.1759], ["H", "1a", 0.0091, 0.9373, 0.833], ["H", "1a", 0.0163, 0.2515, 0.4269], ["H", "1a", 0.0622, 0.1117, 0.3423], ["H", "1a", 0.072, 0.9822, 0.5774], ["H", "1a", 0.0766, 0.7725, 0.5849], ["H", "1a", 0.1117, 0.2145, 0.9311], ["H", "1a", 0.1391, 0.5563, 0.3325], ["H", "1a", 0.1691, 0.6169, 0.0751], ["H", "1a", 0.1901, 0.3899, 0.1881], ["H", "1a", 0.2125, 0.4535, 0.9318], ["H", "1a", 0.2443, 0.5842, 0.6836], ["H", "1a", 0.2537, 0.7953, 0.3345], ["H", "1a", 0.2648, 0.3731, 0.6829], ["H", "1a", 0.2851, 0.8925, 0.9241], ["H", "1a", 0.33, 0.1084, 0.8321], ["H", "1a", 0.339, 0.0063, 0.0774], ["H", "1a", 0.3445, 0.4142, 0.4258], ["H", "1a", 0.3477, 0.2045, 0.094], ["H", "1a", 0.3692, 0.8579, 0.589], ["H", "1a", 0.3716, 0.67, 0.8407], ["H", "1a", 0.4341, 0.9806, 0.6759], ["H", "1a", 0.4382, 0.1713, 0.4238], ["H", "1a", 0.5053, 0.2982, 0.1731], ["H", "1a", 0.506, 0.5019, 0.1859], ["H", "1a", 0.5121, 0.7426, 0.4301], ["H", "1a", 0.5178, 0.4336, 0.835], ["H", "1a", 0.568, 0.6116, 0.3389], ["H", "1a", 0.5974, 0.4802, 0.5766], ["H", "1a", 0.6008, 0.253, 0.5728], ["H", "1a", 0.6049, 0.7174, 0.9281], ["H", "1a", 0.6344, 0.0589, 0.333], ["H", "1a", 0.6706, 0.1173, 0.0748], ["H", "1a", 0.6891, 0.8906, 0.1868], ["H", "1a", 0.7067, 0.957, 0.9308], ["H", "1a", 0.7209, 0.877, 0.6893], ["H", "1a", 0.7464, 0.0975, 0.6853], ["H", "1a", 0.7517, 0.2991, 0.3323], ["H", "1a", 0.7928, 0.3936, 0.9223], ["H", "1a", 0.8119, 0.6168, 0.8366], ["H", "1a", 0.8135, 0.9199, 0.4331], ["H", "1a", 0.8442, 0.5074, 0.0751], ["H", "1a", 0.8486, 0.7085, 0.0889], ["H", "1a", 0.8994, 0.1813, 0.8355], ["H", "1a", 0.912, 0.3759, 0.582], ["H", "1a", 0.9454, 0.6823, 0.4271], ["H", "1a", 0.9467, 0.4941, 0.6818]], "relaxed_in": "r²SCAN", "starting_structure": "a guess, made by putting other elements into another crystal's structure, and relaxing or resizing it with learned potentials"}, "values": {"filled_shells": {"Np 6d": {"electrons_per_atom": 1.2, "centre_eV": -7.37, "lower_mark_eV": -11.3, "upper_mark_eV": -1.5}, "Np 5f": {"electrons_per_atom": 4.7, "centre_eV": -0.99, "lower_mark_eV": -1.8, "upper_mark_eV": -0.1}, "B 2p": {"electrons_per_atom": 2.3, "centre_eV": -7.5, "lower_mark_eV": -12.4, "upper_mark_eV": -5.5}, "H 1s": {"electrons_per_atom": 0.9, "centre_eV": -7.73, "lower_mark_eV": -10.5, "upper_mark_eV": -5.6}}, "shares_within_0.3_eV_of_the_valence_band_top_percent": {"Np 5f": 80, "Np 6d": 12, "B 2p": 5, "H 1s": 1, "the rest": 2}, "shares_within_0.3_eV_of_the_conduction_band_bottom_percent": {"Np 5f": 61, "B 2p": 18, "Np 6d": 16, "H 1s": 2, "the rest": 4}, "shares_of_the_highest_filled_state_percent": {"Np 5f": 84, "Np 6d": 10, "B 2p": 4, "H 1s": 1, "the rest": 2}, "shares_of_the_lowest_empty_state_percent": {"Np 5f": 48, "B 2p": 26, "Np 6d": 20, "H 1s": 1, "the rest": 5}, "other_spins_edge_below_the_valence_band_top_eV": 5.16, "other_spins_edge_above_the_conduction_band_bottom_eV": 0.17, "top_and_bottom_have_opposite_spins": false}, "ground_state": {"method": "r²SCAN", "program": "our DFT code", "energy_above_hull_meV_per_atom": 0, "magnetic_order": "ferromagnetic", "kind_of_order_is_decided_in_this_method": false}, "notes_on_the_results": {"notes": ["The remaining notes are on the crystal's structure and ground state.", "The crystal's relaxation began in space group P31c with 50 atoms in the primitive cell, and didn't keep that symmetry.", "The magnetic order is undecided, since the lowest states are too close to rank with confidence."]}, "run_times": {"this_property": ["Our DFT code, r²SCAN single point with density of states (100 atoms, 45 k-points, 270-point k-mesh for the density of states, spin-polarised): 54 min on 16 vCPUs (Intel Xeon)."]}}